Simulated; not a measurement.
{"formula": "Bi2Nb3S6", "space_group": "P6_3/mcm", "property": "orbital make-up of the electronic states", "method": {"name": "r²SCAN, with Löwdin's projections of the states", "program": "our DFT code", "known_error": "In our tests on 61 crystals, our DFT code and VASP agreed within 0.05 eV on a centre and 1 point on a share nine times in ten, but another choice of orbitals often changes a share by 10 to 60% of itself, and typically moves a centre by 0.1 eV, or by 0.3 for an early metal's d and 0.7 for a metal's p."}, "notes": ["Our DFT code projects the states on free atoms' orbitals, made orthogonal by Löwdin's method, and our own script averages over energy, so counts and shares are approximate.", "A shell's centre is the mean energy of the middle 80% of its filled states, over all its element's atoms, and its marks are the means around their 10% and 90% points. Its count includes its share of the bonds, so a formally empty shell has one too.", "Energies are from the Fermi level, and states are counted down to −17 eV. A shell may have gaps between its marks, so its centre is a mean and needn't be a level. Weight in a distant band can pull a mark far out, and the centre too.", "Densities of states are of both spins, and are converged to about 5%, except beside narrow peaks and in dips. Those at the Fermi level are averaged over about 0.1 eV, so beside a steep edge they take in its tail.", "The rest of the states lies in shells that aren't named, such as most elements' outer s, or in no orbital, as between the atoms. Most metals' empty p shells aren't projected on, so their neighbours' counts and shares take in part of that weight.", "These states are calculated without spin–orbit coupling, which would split Bi 6p."], "structure": {"cell": {"a": 5.777, "c": 17.4}, "sites": [["Bi", "4d", "1/3", "2/3", 0], ["Nb", "6g", 0.3262, 0, 0.25], ["S", "4e", 0, 0, 0.1585], ["S", "8h", "1/3", "2/3", 0.1619]], "relaxed_in": "r²SCAN", "starting_structure": "a calculated one from the Materials Project"}, "values": {"filled_shells": {"Bi 6s": {"electrons_per_atom": 1.9, "centre_eV": -10.73, "lower_mark_eV": -12.6, "upper_mark_eV": -6.7}, "Bi 6p": {"electrons_per_atom": 2.7, "centre_eV": -2.63, "lower_mark_eV": null, "upper_mark_eV": -0.7}, "Nb 4d": {"electrons_per_atom": 4.1, "centre_eV": null, "lower_mark_eV": null, "upper_mark_eV": -0.3}, "S 3p": {"electrons_per_atom": 4.4, "centre_eV": -3.59, "lower_mark_eV": -5.6, "upper_mark_eV": -1.8}}, "states_at_the_fermi_level_per_eV_per_atom": 0.34, "mean_states_per_eV_per_atom_in_ranges_from_the_fermi_level": {"−1.5 to 0 eV": 0.4, "−0.3 to 0 eV": 0.64, "0 to 0.3 eV": 0.24, "0 to 1.5 eV": 0.21}, "shares_at_the_fermi_level_percent": {"Nb 4d": 69, "S 3p": 16, "Bi 6p": 10, "Bi 6s": 1, "the rest": 4}, "states_at_the_fermi_level_per_eV_per_atom_of_its_element": {"Bi 6s": 0.017, "Bi 6p": 0.19, "Nb 4d": 0.86, "S 3p": 0.1}}, "ground_state": {"method": "r²SCAN", "program": "our DFT code", "energy_above_hull_meV_per_atom": 0, "magnetic_order": "none"}, "notes_on_the_results": {"notes": ["Part of Nb 4d lies far down, among the s bands, which pull its lower mark down to −9.0 eV, and can pull its centre too, which comes out at −2.97 eV, so neither is given as a value.", "Part of Bi 6p lies far down, among the s bands, which pull its lower mark down to −7.6 eV, so that isn't given as a value.", "Within 1.5 eV of the Fermi level the density of states, per eV and atom and averaged over about 0.1 eV, is highest (0.82) at −0.30 eV. It stays above half of that from −0.62 to −0.03 eV. Within 1.5 eV of the Fermi level it is lowest (0.051) at +0.50 eV."]}, "run_times": {"this_property": ["Our DFT code, r²SCAN single point with density of states (22 atoms, 147 k-points, 676-point k-mesh for the density of states): 37 s on 16 vCPUs (AMD EPYC)."]}}